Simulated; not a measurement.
{"material": "amorphous SiO₂/largely crystalline HfO₂ with an oxide layer of 50% U and 50% Zr", "family": "dipole layers between amorphous silica and largely crystalline hafnia", "design": {"dopant": "U", "codopant": "Zr", "share": 50}, "added_cations_1e14_per_cm2": {"U": 3.63, "Zr": 3.63}, "method": "Learned potentials made this structure. NEP89 quenched the two films, and PET-MAD relaxed them, and then, with every mass set to 25 u, melted the middle of the stack at 5000 K, held it at 3200 K for 4.5 ps, cooled it to 1400 K in 9 ps and then to 100 K, and relaxed it. r²SCAN at 500 eV (PAW, Γ point, dipole correction) then relaxed it for up to 12 steps, towards 0.12 eV/Å. Atoms tagged 0 stayed where the potentials put them, and those tagged 2 moved as one body. The undoped stacks' and crystalline oxides' values were calculated beforehand in the DFT code, with the same PAW files. A threshold shift is the vacuum step of a blank, which is the same stack with a layer of HfO₂, less this stack's.", "check_against_measurements": "This method missed its check: for six elements, differences between mean shifts were 0.32 V off, where 0.25 was allowed and predicting no change gives 0.44. That supports a large change's direction, and not its size. The other quantities are unchecked. No measured shift was compared for U. No measured shift was compared for Zr.", "limits": "There is no silicon channel, gate metal or fixed charge, and the layer was put at the interface by hand. The potentials have no explicit long-range electrostatics. PET-MAD's energies favour large dipoles more than r²SCAN's do, so it probably exaggerates differences between layers. The slab's free faces can set its gap. The melt's height is fixed by an assumed volume for each oxide, which the added thickness mostly repeats.", "note": "This is one small glass. Its step scatters from glass to glass by 0.6 to 1.2 V, depending on the layer, so only the mean of many is a prediction. A state's shares are as the DFT code divides it among the atoms, and another division would give other shares.", "zero_of_the_shifts": "The blank only adds HfO₂ to HfO₂, which should shift nothing, yet its vacuum step lies 0.26 ± 0.05 V from that of the stack with no layer, for an unknown cause. So the zero of these shifts is unsure by about that much, and those from the blank were mostly more negative than the measured ones. This layer's mean shift is negative from the blank and positive from the stack with no layer, so the calculation doesn't show which way it moves a threshold.", "threshold_shift_of_all_cells_V": {"mean": -0.184, "standard_error": 0.067, "cells": 123, "mean_from_the_stack_with_no_layer": 0.084}, "r2SCAN": {"vacuum_step_hafnia_less_silica_eV": -1.816, "slab_gap_eV": 1.138, "highest_filled_state_shares": {"O": 0.9, "Si": 0.01, "Hf": 0.03, "Zr": 0.0, "U": 0.06}, "lowest_empty_state_shares": {"O": 0.12, "Si": 0.0, "Hf": 0.01, "Zr": 0.0, "U": 0.87}, "threshold_shift_V": 0.231, "largest_force_left_eV_per_angstrom": 0.057, "dopants": {"U": {"effective_coordination_number": 4.18, "oxygen_bond_angstrom": 1.997, "share_of_its_oxygens_on_Si": 0.35, "share_of_its_oxygens_on_Hf": 0.5}, "Zr": {"effective_coordination_number": 5.16, "oxygen_bond_angstrom": 2.094, "share_of_its_oxygens_on_Si": 0.05, "share_of_its_oxygens_on_Hf": 0.9}}, "Si_O_Si_bridges": 42, "oxygens_on_one_Si": 12, "O_O_bonds": 0}, "structure_from_the_learned_potentials": {"cell_angstrom": [10.5, 10.5, 30.0], "elements": "O O Si O O O O Si O O O Si O O O Si O Si Si O O O O O O O Si O Si Si O O O Si O O Si O Si O Si O O O O Si O O Si O Si O O O O Si O O Si O O Si Si O O Si Si O Si Si O O O Hf O Hf O Hf Hf Hf Hf Hf O O O O O Hf O O O O O O O Hf O Hf O Hf O Hf O O Hf O Hf O Hf O O O Hf O O O O Hf O O O O O Hf O Hf Hf O O O Hf O Hf O O O O Hf O Hf O O O O Zr O O O O O O O O O O O U U U U Zr O O O O O Zr O O O Zr O", "tags": "0111011001111001111101001101100101010000011001100000110001111011000011011112221212222212111212112221222111221211112221221212112112111111222221211111111111111111111111111111", "positions_angstrom": [[8.967, 6.445, 8.419], [9.023, 6.325, 12.65], [3.008, 3.435, 12.021], [4.943, 7.103, 9.707], [9.405, 0.626, 8.305], [2.24, 4.656, 12.762], [9.248, 4.808, 10.534], [9.169, 3.607, 6.55], [5.308, 5.463, 5.591], [4.453, 7.352, 17.248], [5.464, 8.738, 15.078], [0.974, 4.446, 13.771], [5.816, 7.74, 12.208], [7.286, 8.563, 8.182], [1.901, 3.538, 7.832], [3.193, 1.354, 14.328], [9.278, 0.65, 11.056], [2.089, 4.312, 9.253], [8.798, 0.03, 9.657], [2.801, 9.582, 10.006], [4.008, 9.13, 7.672], [3.657, 4.754, 9.397], [6.119, 5.39, 8.024], [0.86, 5.498, 9.092], [3.428, 9.44, 12.688], [8.604, 7.46, 14.93], [3.455, 10.267, 8.667], [10.129, 4.041, 12.944], [2.272, 9.239, 11.496], [6.698, 5.622, 6.472], [3.082, 10.198, 5.51], [2.795, 2.106, 12.941], [2.336, 0.606, 7.843], [9.263, 7.689, 13.477], [7.866, 4.524, 6.125], [0.966, 10.125, 11.864], [9.377, 0.523, 6.678], [7.292, 7.122, 6.116], [1.704, 3.716, 6.229], [3.676, 7.601, 5.376], [1.979, 0.696, 6.248], [3.717, 6.944, 14.187], [6.09, 5.294, 10.802], [3.804, 6.419, 7.556], [4.608, 0.813, 9.19], [6.126, 3.838, 11.47], [7.204, 0.307, 9.542], [8.884, 2.026, 6.226], [8.414, 7.812, 9.093], [9.402, 3.874, 8.135], [4.685, 5.792, 8.747], [0.396, 0.261, 6.1], [2.148, 3.335, 10.591], [5.897, 8.608, 18.932], [2.661, 4.949, 5.666], [9.754, 5.168, 9.04], [0.123, 4.007, 5.868], [4.623, 3.666, 12.091], [9.917, 10.357, 12.34], [7.222, 10.368, 13.872], [7.575, 7.345, 10.383], [7.172, 8.71, 6.549], [8.942, 4.781, 12.126], [9.034, 8.937, 12.47], [8.358, 9.813, 6.18], [4.127, 9.036, 6.055], [3.829, 6.07, 5.973], [2.122, 2.226, 5.672], [6.092, 6.935, 10.848], [5.9, 1.004, 10.181], [5.762, 9.239, 5.883], [9.39, 8.984, 9.579], [7.51, 3.986, 12.375], [8.608, 0.482, 15.389], [10.237, 0.315, 16.512], [3.747, 9.346, 23.089], [0.246, 5.465, 24.569], [1.994, 1.509, 24.193], [9.651, 8.336, 19.436], [7.242, 4.102, 23.099], [5.467, 3.635, 20.022], [1.995, 6.762, 24.197], [8.985, 5.512, 22.618], [7.247, 7.91, 24.624], [8.983, 0.261, 22.606], [0.245, 7.907, 24.62], [9.214, 2.725, 19.463], [0.245, 4.099, 23.095], [6.894, 9.319, 21.048], [3.283, 1.878, 15.934], [1.032, 1.34, 20.254], [5.498, 8.231, 22.808], [2.932, 5.472, 16.772], [1.994, 5.511, 22.614], [5.445, 0.727, 17.786], [6.39, 8.272, 16.912], [7.242, 2.657, 24.622], [7.244, 9.348, 23.09], [8.991, 2.985, 22.806], [9.034, 5.137, 20.426], [8.994, 8.232, 22.805], [0.244, 9.347, 23.091], [7.239, 0.215, 24.564], [0.24, 4.238, 21.075], [1.658, 0.334, 16.59], [2.805, 7.033, 19.604], [8.99, 1.511, 24.192], [5.493, 2.985, 22.808], [1.933, 9.989, 20.126], [5.496, 5.514, 22.616], [0.045, 6.635, 20.239], [7.208, 4.254, 20.976], [1.197, 4.362, 16.677], [4.298, 1.766, 20.236], [3.746, 0.212, 24.562], [1.996, 2.982, 22.803], [0.245, 2.655, 24.615], [1.844, 5.558, 20.487], [5.492, 0.262, 22.604], [3.745, 7.906, 24.62], [8.652, 5.168, 18.469], [1.995, 8.232, 22.805], [6.55, 3.45, 18.18], [5.496, 6.761, 24.202], [7.977, 7.017, 20.375], [6.092, 7.314, 20.393], [5.493, 1.508, 24.192], [0.149, 9.491, 21.018], [3.594, 4.21, 20.874], [0.237, 0.214, 24.562], [8.506, 3.277, 17.726], [5.58, 0.241, 11.577], [2.354, 7.326, 17.635], [2.159, 8.737, 16.229], [8.879, 10.251, 19.341], [5.458, 5.668, 19.362], [7.242, 5.465, 24.58], [8.994, 6.762, 24.201], [3.742, 2.654, 24.622], [3.745, 4.098, 23.096], [1.992, 0.259, 22.61], [0.527, 6.406, 17.219], [3.745, 5.464, 24.571], [6.892, 1.578, 20.375], [4.977, 5.406, 17.301], [6.247, 2.582, 10.439], [1.303, 2.405, 17.447], [4.797, 0.993, 14.309], [2.106, 0.205, 14.62], [1.326, 3.381, 14.923], [9.623, 4.295, 16.361], [1.024, 8.827, 18.702], [7.46, 9.834, 16.466], [8.6, 7.875, 17.808], [9.751, 0.645, 13.71], [4.164, 3.412, 18.232], [5.386, 2.139, 16.57], [5.574, 0.183, 20.244], [2.131, 7.723, 14.068], [5.536, 9.616, 13.308], [9.463, 1.055, 20.553], [7.703, 2.112, 16.19], [0.293, 8.265, 13.999], [0.888, 5.847, 14.6], [2.678, 0.422, 18.473], [1.905, 7.701, 11.911], [9.039, 6.341, 16.617], [5.314, 3.821, 15.757], [1.622, 4.41, 18.86], [3.847, 9.508, 20.872], [2.406, 2.541, 19.119], [6.782, 6.264, 16.665]]}, "structure_after_r2SCAN": {"cell_angstrom": [10.5, 10.5, 30.0], "elements": "O O Si O O O O Si O O O Si O O O Si O Si Si O O O O O O O Si O Si Si O O O Si O O Si O Si O Si O O O O Si O O Si O Si O O O O Si O O Si O O Si Si O O Si Si O Si Si O O O Hf O Hf O Hf Hf Hf Hf Hf O O O O O Hf O O O O O O O Hf O Hf O Hf O Hf O O Hf O Hf O Hf O O O Hf O O O O Hf O O O O O Hf O Hf Hf O O O Hf O Hf O O O O Hf O Hf O O O O Zr O O O O O O O O O O O U U U U Zr O O O O O Zr O O O Zr O", "tags": "0111011001111001111101001101100101010000011001100000110001111011000011011112221212222212111212112221222111221211112221221212112112111111222221211111111111111111111111111111", "positions_angstrom": [[8.967, 6.445, 8.419], [8.893, 6.22, 12.658], [2.959, 3.364, 11.962], [4.944, 7.096, 9.711], [9.405, 0.626, 8.305], [2.191, 4.57, 12.73], [9.185, 4.795, 10.503], [9.169, 3.607, 6.55], [5.308, 5.463, 5.591], [4.103, 7.268, 17.141], [5.142, 8.666, 14.995], [0.885, 4.326, 13.668], [5.782, 7.665, 12.215], [7.286, 8.563, 8.182], [1.901, 3.538, 7.832], [2.98, 1.258, 14.251], [9.229, 0.645, 11.053], [2.083, 4.315, 9.237], [8.785, 0.022, 9.642], [2.756, 9.574, 9.987], [4.008, 9.13, 7.672], [3.645, 4.768, 9.409], [6.119, 5.39, 8.024], [0.86, 5.498, 9.092], [3.284, 9.343, 12.648], [8.382, 7.478, 14.844], [3.455, 10.267, 8.667], [10.068, 3.93, 12.82], [2.152, 9.168, 11.425], [6.698, 5.622, 6.472], [3.082, 10.198, 5.51], [2.696, 2.026, 12.853], [2.336, 0.606, 7.843], [9.097, 7.628, 13.408], [7.866, 4.524, 6.125], [0.856, 10.03, 11.852], [9.377, 0.523, 6.678], [7.292, 7.122, 6.116], [1.704, 3.716, 6.229], [3.676, 7.601, 5.376], [1.979, 0.696, 6.248], [3.522, 6.73, 14.12], [6.071, 5.257, 10.806], [3.804, 6.419, 7.556], [4.608, 0.813, 9.19], [6.077, 3.788, 11.444], [7.186, 0.262, 9.549], [8.884, 2.026, 6.226], [8.414, 7.812, 9.093], [9.402, 3.874, 8.135], [4.685, 5.792, 8.747], [0.396, 0.261, 6.1], [2.12, 3.293, 10.536], [5.459, 8.523, 18.828], [2.661, 4.949, 5.666], [9.754, 5.168, 9.04], [0.123, 4.007, 5.868], [4.572, 3.588, 12.05], [9.806, 10.289, 12.32], [7.06, 10.188, 13.791], [7.565, 7.335, 10.38], [7.172, 8.71, 6.549], [8.86, 4.7, 12.076], [8.936, 8.861, 12.38], [8.358, 9.813, 6.18], [4.127, 9.036, 6.055], [3.829, 6.07, 5.973], [2.122, 2.226, 5.672], [6.092, 6.897, 10.84], [5.892, 0.981, 10.167], [5.762, 9.239, 5.883], [9.391, 8.981, 9.581], [7.448, 3.895, 12.362], [8.33, 0.358, 15.344], [9.942, 0.142, 16.459], [3.291, 9.259, 22.94], [-0.21, 5.378, 24.42], [1.538, 1.422, 24.044], [9.237, 8.26, 19.291], [6.787, 4.015, 22.95], [5.039, 3.564, 19.874], [1.54, 6.674, 24.048], [8.53, 5.425, 22.468], [6.792, 7.822, 24.475], [8.527, 0.174, 22.457], [-0.211, 7.82, 24.471], [8.808, 2.602, 19.298], [-0.211, 4.012, 22.946], [6.453, 9.245, 20.902], [3.021, 1.768, 15.864], [0.608, 1.242, 20.069], [5.042, 8.144, 22.659], [2.584, 5.412, 16.673], [1.538, 5.424, 22.465], [5.087, 0.667, 17.721], [6.046, 8.196, 16.819], [6.787, 2.57, 24.473], [6.789, 9.261, 22.94], [8.536, 2.898, 22.656], [8.587, 5.077, 20.295], [8.538, 8.144, 22.656], [-0.212, 9.26, 22.942], [6.784, 0.128, 24.414], [-0.212, 4.15, 20.922], [1.361, 0.22, 16.455], [2.389, 6.951, 19.516], [8.535, 1.424, 24.042], [5.038, 2.898, 22.659], [1.503, 9.898, 19.986], [5.041, 5.426, 22.467], [-0.393, 6.555, 20.107], [6.773, 4.158, 20.828], [0.859, 4.294, 16.546], [3.905, 1.685, 20.097], [3.291, 0.125, 24.413], [1.541, 2.895, 22.654], [-0.21, 2.568, 24.466], [1.394, 5.461, 20.346], [5.036, 0.175, 22.455], [3.29, 7.819, 24.471], [8.276, 5.102, 18.327], [1.54, 8.145, 22.656], [6.194, 3.373, 18.05], [5.041, 6.674, 24.053], [7.505, 6.932, 20.242], [5.624, 7.214, 20.284], [5.037, 1.42, 24.043], [-0.305, 9.424, 20.868], [3.15, 4.112, 20.725], [-0.219, 0.127, 24.413], [8.155, 3.221, 17.587], [5.503, 0.237, 11.559], [1.997, 7.25, 17.541], [1.878, 8.646, 16.113], [8.415, 10.146, 19.194], [5.035, 5.579, 19.222], [6.786, 5.378, 24.43], [8.538, 6.675, 24.052], [3.286, 2.567, 24.473], [3.289, 4.011, 22.947], [1.536, 0.172, 22.46], [0.17, 6.348, 17.084], [3.289, 5.377, 24.422], [6.496, 1.442, 20.288], [4.626, 5.328, 17.145], [6.232, 2.556, 10.401], [0.964, 2.301, 17.283], [4.594, 0.896, 14.297], [1.862, 0.135, 14.499], [1.158, 3.264, 14.836], [9.296, 4.23, 16.213], [0.612, 8.73, 18.57], [7.084, 9.798, 16.408], [8.171, 7.781, 17.68], [9.567, 0.532, 13.707], [3.802, 3.323, 18.093], [5.088, 2.059, 16.462], [5.148, 0.088, 20.086], [1.974, 7.569, 13.978], [5.352, 9.538, 13.226], [9.022, 0.942, 20.401], [7.398, 2.013, 16.091], [0.141, 8.121, 13.928], [0.749, 5.716, 14.512], [2.314, 0.3, 18.361], [1.803, 7.614, 11.814], [8.697, 6.267, 16.492], [4.99, 3.723, 15.614], [1.216, 4.311, 18.709], [3.427, 9.446, 20.726], [2.006, 2.442, 18.97], [6.419, 6.187, 16.5]]}, "run_times": ["melt and quench of 2 cells with the learned potential PET-MAD, 64 runs (172 atoms): 4,223 to 6,069 s each on 4 vCPUs (AMD EPYC).", "r²SCAN relaxation, 127 runs (172 atoms): 439 to 5,403 s each on 16 vCPUs (AMD EPYC, Intel Xeon).", "HSE06 single point, 4 runs (172 atoms): 706 to 1,193 s each on 16 vCPUs (AMD EPYC, Intel Xeon)."]}